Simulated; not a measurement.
{"formula": "Na2CdGeSe4", "space_group": "C2", "property": "effective masses", "method": {"name": "r²SCAN+rVV10 without spin–orbit coupling or phonons, as the bare bands' conductivity masses, averaged over each edge's carriers at 300 K", "program": "The DFT code and BoltzTraP2 26.3.1", "known_error": "In our tests against HSE06 with spin–orbit coupling, r²SCAN's mean masses were 8% off for the electrons of 12 semiconductors and 13% off for the holes of nine, which were mostly too light."}, "notes": ["A carrier's mass is the harmonic mean over directions.", "The distance to the next band is the least at one k-point, among the states within 0.1 eV of the edge.", "Coordinates of k are in the reciprocal axes of the conventional cell.", "The remaining notes are on the crystal's structure and ground state.", "The gap in r²SCAN+rVV10 is typically 20 to 30% too narrow, by our tests."], "caution": "The crystal's structure or ground state is in some doubt; see the notes after the results.", "values": {"electron_mass_mₑ": 0.26, "electron_masses_by_direction_mₑ": {"at 2° from the normal to the ab plane": 0.22, "along b": 0.28, "at 2° from a": 0.29}, "electron_density_of_states_mass_mₑ": 0.25, "effective_density_of_conduction_states_at_300_K_per_cm3": 3.2e+18, "conduction_bottom_at": "Γ", "distance_to_the_next_conduction_band_eV": 1.26, "hole_mass_mₑ": 1.5, "hole_masses_by_direction_mₑ": {"at 17° from a": 1.1, "along b": 1.6, "at 17° from the normal to the ab plane": 2.1}, "hole_density_of_states_mass_mₑ": 1.7, "effective_density_of_valence_states_at_300_K_per_cm3": 5.4e+19, "valence_top_at": "zone-boundary point k = (1, 0, −0.5)", "distance_to_the_next_valence_band_eV": 0.14}, "structure": {"cell": {"a": 8.855, "b": 8.877, "c": 6.859, "beta": 129.79}, "sites": [["Na", "2a", 0, 0, 0], ["Na", "2b", 0, 0.2293, 0.5], ["Cd", "2a", 0, 0.4386, 0], ["Ge", "2b", 0, 0.6674, 0.5], ["Se", "4c", 0.2082, 0.5187, 0.4768], ["Se", "4c", 0.2034, 0.7807, 0.9083]], "relaxed_in": "r²SCAN+rVV10", "starting_structure": "a calculated one, made by putting other elements into a structure from the Materials Project or the Crystallography Open Database and relaxing it with the learned potential PET-OMat"}, "ground_state": {"method": "r²SCAN+rVV10", "program": "dft", "energy_above_hull_meV_per_atom": 20, "magnetic_order": "none"}, "notes_on_the_results": {"notes": ["The remaining notes are on the crystal's structure and ground state.", "The crystal's relaxation moved far from the starting structure."]}, "run_times": {"this_property": ["r²SCAN+rVV10 single point with band energies, 2 runs (8 atoms, 48 k-points): 20 s (bands at 25 k-points) and 56 s (bands at 72 k-points) on 4 vCPUs (Intel Xeon).", "r²SCAN+rVV10 single point with band energies, 4 runs (8 atoms, 48 k-points): from 14 s (bands at 296 k-points) to 26 s (bands at 320 k-points) on 16 vCPUs, summing to 77 s.", "BoltzTraP2, band interpolation and Boltzmann transport (8 atoms, 4 bands, 619 irreducible k-points): 27 s on 4 vCPUs (Intel Xeon).", "Together these used 27 vCPU-minutes."]}}